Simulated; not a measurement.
{"formula": "Cu2O3", "space_group": "Cmmm", "property": "magnetocrystalline anisotropy and orbital moments", "method": {"name": "r²SCAN with spin–orbit coupling, by second variation with a local stand-in for r²SCAN's exchange–correlation kernel in the spins' response", "program": "dft", "known_error": "On 20 ferromagnetic metals in our tests, given their measured structures and orders, it had the measured easy direction for 15 and the anisotropy constant within a factor of two for 10, but another order can reverse its sign."}, "notes": ["These values belong to the calculated collinear order, which may well not be the real one, and another order would have others.", "The finest k-mesh has 4,096 points, with 65 empty bands and a smearing of 0.1 eV.", "An element's sites are numbered as they come in the structure.", "The remaining notes are on the crystal's structure and ground state.", "Without a U, r²SCAN can turn an insulating oxide or halide with moments into a metal.", "r²SCAN can give a metal moments that are too large, or that the real one lacks, and can choose the wrong order."], "caution": "The crystal's structure or ground state is in some doubt; see the notes after the results.", "values": {"anisotropy_constant_MJ_per_m3": null}, "structure": {"cell": {"a": 7.301, "b": 9.438, "c": 2.867}, "sites": [["Cu", "2a", 0, 0, 0], ["Cu", "2b", 0.5, 0, 0], ["Cu", "4f", 0.25, 0.25, 0.5], ["O", "4j", 0, 0.1301, 0.5], ["O", "8p", 0.1804, 0.3686, 0]], "relaxed_in": "r²SCAN", "starting_structure": "a calculated one from the Alexandria database"}, "ground_state": {"method": "r²SCAN", "program": "dft", "energy_above_hull_meV_per_atom": 79, "magnetic_order": "ferromagnetic", "kind_of_order_is_decided_in_this_method": false}, "notes_on_the_results": {"notes": ["None of the figures below is given as a value, since it is an oxide or a halide that comes out as a metal, which is often false and then spoils the anisotropy.", "Spin–orbit coupling is added to the collinear state by second variation. In r²SCAN the spin moments within atomic spheres are Cu1 −0.05, Cu3 0.71, O1 0.26, O2 0.21 μB. The net spin moment gives μ₀M = 0.33 T.", "The easiest direction comes out as b. Spins along c cost 0.0168 meV per magnetic atom more, and along a, the hardest, 0.0232. The barrier between the first two is K = 0.055 MJ/m³, to within about 0.006 from the k-points and their smearing.", "Orbital moments within atomic spheres, in second variation, with the spins along b and then along c, and positive where parallel to the atom's spin: Cu2 0.000 and −0.002; Cu3 0.046 and 0.045 μB.", "The remaining notes are on the crystal's structure and ground state.", "Another structure of this formula, one from the Materials Project in space group Fdd2, lies 6 meV per atom below the crystal.", "The magnetic order is undecided, since the lowest states are too close to rank with confidence."]}, "run_times": {"this_property": ["r²SCAN single point with force-theorem magnetic anisotropy, 2 runs (10 atoms, 512 k-points, spin-polarised): 42 s and 60 s (4,096-point k-mesh for the non-self-consistent bands) on 16 vCPUs.", "pymatgen, Ewald sums of magnetic dipoles: 1 s on 4 vCPUs (AMD EPYC).", "Together these used 27 vCPU-minutes."]}}